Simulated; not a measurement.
{"formula": "Pb2ZrTiO6", "space_group": "R3m", "property": "a dopant's or impurity's charge states, levels and formation energy", "of": {"defect": "H on O's site", "site": ["O", "9b", 0.1667, 0.8333, 0.2936]}, "series": ["Guests on O's site in Pb2ZrTiO6 (R3m)", "H on O's site in different crystals"], "results": {"r²SCAN": {"method": {"name": "r²SCAN supercell at one k-point, searched from several starting structures in PBEsol, corrected for its size, and set against HSE06's band edges, with the energies of the states that are stable or nearly so from a larger supercell of 130 atoms", "program": "VASP 6.6.1 for the supercells and the alignment of the band edges, and our DFT code for the host's permittivities, gap in HSE06 and competing phases, with our own scripts for the search, the relaxations and the size correction", "known_error": "As it's run here, 16 levels of single donors were 0.12 eV from measured ones on average, or 39% of their mean depth. It gave no value for 4 more, which may be the harder ones. The tests of the method as it's run here weren't blind: the calculation, and our rules for which values count, were refined after results on those cases had been seen, though nothing was fitted to them. With earlier builds and no larger supercell, a blind test missed our pass mark on 20 donors, whose depths were 0.15 eV from measured ones on average (75% of the mean depth). Formation energies were checked only for 8 interstitial 3d metals in Si, and were 0.43 eV (16%) from measured ones on average, and mostly too low.", "formation_energies": "They are VASP's, all lowered by 0.11 eV, which is our DFT code's difference from it on single points at a charge of +1, each with its own elements. That is because VASP's PAW files here are lighter."}, "values": {"host_band_gap_in_HSE06_eV": 3.88, "stable_charges": [1, 0, -1], "transition_levels": [{"charges": "+1/0", "rests_on": "the carrier's orbital in the distorted cell without it, which avoids self-interaction", "above_valence_band_eV": 3.23, "below_conduction_band_eV": 0.65, "kind": "electron localised at the defect"}, {"charges": "0/-1", "above_valence_band_eV": null, "below_conduction_band_eV": null}], "formation_energy_with_fermi_level_at_valence_band_top_eV": {"+1": -0.18, "0": 3.05, "-1": 6.71}, "formation_energy_with_fermi_level_in_mid_gap_eV": 1.76, "growth_for_these_energies": {"favours_the_defect": "most", "chemical_potentials_from_elements_at_0_K_eV": {"H": -0.71, "O": -2.49}, "in_equilibrium_with": ["the phases into which the crystal would decompose, in its place", "H₂ gas at 1000 K and 1 bar", "elemental Pb", "solid PbO from the Materials Project"]}, "unpaired_electrons": {"+1": 0, "0": 1, "-1": 0}, "capture_of_a_carrier": {"charge_before": 0, "captures": "hole", "zero_phonon_line_eV": 3.23, "relaxation_energy_eV": 0.87, "mean_phonon_energy_meV": 78, "huang_rhys_factor": null, "classical_barrier_to_nonradiative_capture_eV": 1.6, "emission_peak_if_radiative_eV": 2.36, "emission_width_at_300_K_eV": 0.64}}, "bader_charges": {"method": "Bader's partition of r²SCAN's density in our DFT code, on VASP's structures and spins, in units of e. They are usually much smaller than formal charges.", "by_the_cell's_charge": {"+1": {"guest": -0.61, "atom_that_it_replaces": -1.29, "nearest_neighbours": [{"element": "Pb", "count": 1, "mean_charge": 1.37, "in_the_perfect_crystal": 1.4}, {"element": "Zr", "count": 1, "mean_charge": 2.59, "in_the_perfect_crystal": 2.64}, {"element": "Ti", "count": 1, "mean_charge": 2.3, "in_the_perfect_crystal": 2.35}]}, "−1": {"guest": -0.62, "atom_that_it_replaces": -1.29, "nearest_neighbours": [{"element": "Pb", "count": 1, "mean_charge": 1.3, "in_the_perfect_crystal": 1.39}, {"element": "Zr", "count": 1, "mean_charge": 2.53, "in_the_perfect_crystal": 2.64}, {"element": "Ti", "count": 1, "mean_charge": 2.1, "in_the_perfect_crystal": 2.35}]}}}, "second_code": {"method": "Our DFT code repeated the stable states in r²SCAN as single points on VASP's structures and spins, with its own PAW files and its own energies of the elements. It then searched each for a lower electronic state, with the spin free and the atoms held. The structures, the band edges, any change in a larger supercell and any hydrogen-like estimate are taken from the first calculation, so those aren't checked. For a localised carrier only the closed shell at its structure was repeated, since its energy is taken from that.", "levels_above_valence_band": {"(+1/0)": {"VASP_eV": 3.23, "dft_eV": 3.26, "difference_as_percent_of_the_gap": 0.8}}, "formation_energy_from_the_elements_in_mid_gap": {"VASP_eV": 3.65, "dft_eV": 3.54, "difference_as_percent": -2.9}, "search_by_charge": {"+1": "It found no state more than 0.05 eV lower.", "−1": "It found no state more than 0.05 eV lower."}}}, "HSE06": {"method": {"name": "HSE06 supercell at one k-point, with the atoms relaxed from where r²SCAN left them after a search in PBEsol, and corrected for its size, with r²SCAN's changes of energy in a larger supercell of 130 atoms", "program": "Our DFT code, after the semilocal runs in VASP 6.6.1, with our own scripts for the search, the relaxations and the size correction", "known_error": "As it's run here, 19 levels of single donors were 0.10 eV from measured ones on average, or 32% of their mean depth. It gave no value for 1 more, which may be the harder ones. The tests of the method as it's run here weren't blind: the calculation, and our rules for which values count, were refined after results on those cases had been seen, though nothing was fitted to them. With an earlier build of VASP, no larger supercell and the atoms held, a blind test missed our pass mark on 20 donors, whose depths were 0.13 eV from measured ones on average (59% of the mean depth)."}, "values": {"host_band_gap_eV": 3.92, "stable_charges": [1, 0, -1], "transition_levels": [{"charges": "+1/0", "above_valence_band_eV": 3.08, "below_conduction_band_eV": 0.84}, {"charges": "0/-1", "above_valence_band_eV": 3.82, "below_conduction_band_eV": 0.1}], "capture_of_a_carrier": {"charge_before": 0, "captures": "hole", "zero_phonon_line_eV": 3.08, "relaxation_energy_eV": 1.03, "mean_phonon_energy_meV": 79, "huang_rhys_factor": null, "classical_barrier_to_nonradiative_capture_eV": 1.03, "emission_peak_if_radiative_eV": 2.05, "emission_width_at_300_K_eV": 0.7}}, "second_code": {"method": "For a random sample, VASP repeated this study in HSE06 with its own PAW files, from the same structures of r²SCAN's, which it relaxed. It shares the host's gap, the step from the supercell's k-point to the valence-band top, the permittivity and r²SCAN's changes in a larger supercell. It tried only the spins that r²SCAN had, and made no search for a lower state.", "levels_above_valence_band": {"(+1/0)": {"dft_eV": 3.08, "VASP_eV": 3.05, "difference_as_percent_of_the_gap": -0.9}}, "differences": "The charges that come out stable in the supercell, before any doubt of them, are +1, 0, −1 in our DFT code, but +1, 0 in VASP.", "formation_energy_from_the_elements_in_mid_gap": {"dft_eV": 3.3, "VASP_eV": 3.38, "difference_as_percent": 2.4}}}, "DD-RSH-CAM": {"method": {"name": "DD-RSH-CAM supercell at one k-point, with the atoms relaxed from where r²SCAN left them after a search in PBEsol, and corrected for its size, with r²SCAN's changes of energy in a larger supercell of 130 atoms", "program": "Our DFT code, after the semilocal runs in VASP 6.6.1, with our own scripts for the search, the relaxations and the size correction", "known_error": "As it's run here, 20 levels of single donors were 0.15 eV from measured ones on average, or 50% of their mean depth, and mostly too deep. The tests of the method as it's run here weren't blind: the calculation, and our rules for which values count, were refined after results on those cases had been seen, though nothing was fitted to them. With an earlier build of VASP, no larger supercell and the atoms held, a blind test missed our pass mark on 17 donors, whose depths were 0.19 eV from measured ones on average (79% of the mean depth)."}, "values": {"host_band_gap_eV": 4.42, "stable_charges": [1, 0, -1], "transition_levels": [{"charges": "+1/0", "above_valence_band_eV": 3.13, "below_conduction_band_eV": 1.28}, {"charges": "0/-1", "above_valence_band_eV": 4.19, "below_conduction_band_eV": 0.22}], "capture_of_a_carrier": {"charge_before": 0, "captures": "hole", "zero_phonon_line_eV": 3.13, "relaxation_energy_eV": 1.2, "mean_phonon_energy_meV": 86, "huang_rhys_factor": null, "classical_barrier_to_nonradiative_capture_eV": 0.78, "emission_peak_if_radiative_eV": 1.93, "emission_width_at_300_K_eV": 0.78}}, "second_code": {"method": "For a random sample, VASP repeated this study in DD-RSH-CAM with its own PAW files, from the same structures of r²SCAN's, which it relaxed. It shares the host's gap, the step from the supercell's k-point to the valence-band top, the permittivity and r²SCAN's changes in a larger supercell. It tried only the spins that r²SCAN had, and made no search for a lower state.", "levels_above_valence_band": {"(+1/0)": {"dft_eV": 3.13, "VASP_eV": 3.11, "difference_as_percent_of_the_gap": -0.6}}, "differences": "The charges that come out stable in the supercell, before any doubt of them, are +1, 0, −1 in our DFT code, but +1, 0 in VASP."}}}, "agreement": "The functionals r²SCAN, HSE06 and DD-RSH-CAM agree that this defect can turn positive (a donor level) or negative (an acceptor level), and that it is stable at a charge of +1, 0 and −1. A level counts here however deep it is, and needn't dope the crystal. Of the levels that can be compared, (+1/0) differs most: r²SCAN, HSE06 and DD-RSH-CAM put it 83%, 79% and 71% of the way up their gaps, and differ by 12% of the gap. Levels that aren't settled in r²SCAN are left out of this comparison, and may differ more. These results aren't independent: the hybrids start from r²SCAN's structures and spins, or from each other's, and try no other charge, and r²SCAN takes HSE06's band edges.", "formation_energy_from_the_elements_in_mid_gap": {"about": "The guest comes from its element at 0 K, and any atom that it replaces returns to its own, so no compound limits their chemical potentials. The Fermi level is in the middle of HSE06's gap, and each method has its own lowest charge there. The elements have r²SCAN's structures and magnetic orders in each method, but for weak moments and moves worth under 0.05 eV, and any change that r²SCAN found in a larger supercell is added in each. Unless it's noted otherwise, the r²SCAN and rev-vdW-DF2 values are VASP's, shifted by our DFT code's difference from it on single points in r²SCAN. The HSE06 value comes from the same code and supercells as its levels, with no dispersion forces. The rev-vdW-DF2 value comes from single points in VASP on r²SCAN's structures and spins, at each charge within 0.5 eV of the lowest in r²SCAN. HSE06's and rev-vdW-DF2's formation energies haven't been checked against measurements.", "r²SCAN": {"program": "VASP, shifted towards our DFT code", "charge": 1, "energy_eV": 3.54}, "HSE06": {"program": "our DFT code", "charge": 1, "energy_eV": 3.3, "by_charge_with_fermi_level_at_valence_band_top_eV": {"+1": 1.34, "0": 4.42, "−1": 8.24}}, "rev-vdW-DF2": {"program": "VASP, shifted towards our DFT code", "charge": 1, "energy_eV": 3.55}, "agreement": {"on_the_sign": "they agree", "spread_eV": 0.25, "spread_as_percent_of_the_mean_size": 7}}, "explaining_quantities": {"about": "These are for the first supercell, and the charges that came out stable, except those whose energy is only an estimate. Each functional relaxes from the last one's structure, and stops once it's predicted to gain under 8 meV more (16 in r²SCAN, after its first step), so distances may be a few hundredths of an Å off its own minimum, or still the last one's. One k-point can split bonds that should be equal, by as much as 6% for a soft centre in a narrow gap, and so a splitting of that size doesn't show a real distortion. A guest's move off its site may be false too. Orbitals are Kohn–Sham ones at the supercell's one k-point, which misses the band edges, and count from that functional's own valence-band top with no correction for the cell's charge, so they aren't transition levels. The nearest atoms needn't all be bonded.", "host_band_edges_on_r²SCAN's_structure_with_the_mean_potentials_aligned": {"r²SCAN": {"valence_band_top_eV": 0.0, "conduction_band_bottom_eV": 2.99}, "HSE06": {"valence_band_top_eV": -0.43, "conduction_band_bottom_eV": 3.45}}, "host_static_permittivity_in_r²SCAN_principal_values": [30.0, 177.4, 177.4], "r²SCAN": {"moments_and_shares": "within VASP's atomic spheres", "nearest_atoms_of_the_replaced_atom_Å": {"Ti": [1.9], "Zr": [2.2]}, "by_charge": {"+1": {"nearest_atoms_Å": {"Ti": [2.11], "Zr": [2.29], "Pb": [2.35]}, "guest_off_its_site_Å": 0.11, "largest_move_of_a_host_atom_Å": 0.33, "the_cell's_moment_μB": 0, "highest_filled_orbital": {"eV": -0.23, "percent_on_the_guest": 1}, "lowest_empty_orbital": {"eV": 3.04, "percent_on_the_guest": 0}}, "0": {"nearest_atoms_Å": {"Ti": [2.0], "Zr": [2.25], "Pb": [2.39]}, "guest_off_its_site_Å": 0.1, "largest_move_of_a_host_atom_Å": 0.3, "percent_of_the_trapped_carrier_on_the_guest": 0}, "-1": {"nearest_atoms_Å": {"Ti": [2.04], "Pb": [2.22], "Zr": [2.29]}, "guest_off_its_site_Å": 0.67, "largest_move_of_a_host_atom_Å": 0.38, "the_cell's_moment_μB": 0, "highest_filled_orbital": {"eV": 2.41, "percent_on_the_guest": 1}, "lowest_empty_orbital": {"eV": 3.11, "percent_on_the_guest": 0}}}}, "HSE06": {"moments_and_shares": "Hirshfeld's and Voronoi's, in our DFT code", "nearest_atoms_of_the_replaced_atom_Å": {"Ti": [1.88], "Zr": [2.22]}, "by_charge": {"+1": {"nearest_atoms_Å": {"Ti": [2.14], "Zr": [2.33], "Pb": [2.33]}, "guest_off_its_site_Å": 0.09, "largest_move_of_a_host_atom_Å": 0.35, "the_cell's_moment_μB": 0, "highest_filled_orbital": {"eV": -0.27, "percent_on_the_guest": 2}, "lowest_empty_orbital": {"eV": 4.01, "percent_on_the_guest": 1}}, "0": {"nearest_atoms_Å": {"Ti": [2.01], "Zr": [2.28], "Pb": [2.37]}, "guest_off_its_site_Å": 0.07, "largest_move_of_a_host_atom_Å": 0.31, "the_cell's_moment_μB": 1, "moment_on_the_guest_μB": 0.01, "highest_filled_orbital": {"eV": 2.12, "percent_on_the_guest": 4}, "lowest_empty_orbital": {"eV": 4.09, "percent_on_the_guest": 0}}, "-1": {"nearest_atoms_Å": {"Ti": [2.03], "Pb": [2.24], "Zr": [2.33]}, "guest_off_its_site_Å": 0.6, "largest_move_of_a_host_atom_Å": 0.41, "the_cell's_moment_μB": 0, "highest_filled_orbital": {"eV": 2.79, "percent_on_the_guest": 11}, "lowest_empty_orbital": {"eV": 3.93, "percent_on_the_guest": 3}}}}, "DD-RSH-CAM": {"moments_and_shares": "Hirshfeld's and Voronoi's, in our DFT code", "nearest_atoms_of_the_replaced_atom_Å": {"Ti": [1.88], "Zr": [2.23]}, "by_charge": {"+1": {"nearest_atoms_Å": {"Ti": [2.18], "Pb": [2.31], "Zr": [2.33], "O": [2.68]}, "guest_off_its_site_Å": 0.09, "largest_move_of_a_host_atom_Å": 0.35, "the_cell's_moment_μB": 0, "highest_filled_orbital": {"eV": -0.26, "percent_on_the_guest": 1}, "lowest_empty_orbital": {"eV": 4.66, "percent_on_the_guest": 2}}, "0": {"nearest_atoms_Å": {"Ti": [2.08], "Zr": [2.3], "Pb": [2.36]}, "guest_off_its_site_Å": 0.07, "largest_move_of_a_host_atom_Å": 0.3, "the_cell's_moment_μB": 1, "moment_on_the_guest_μB": 0.01, "highest_filled_orbital": {"eV": 1.36, "percent_on_the_guest": 3}, "lowest_empty_orbital": {"eV": 4.77, "percent_on_the_guest": 2}}, "-1": {"nearest_atoms_Å": {"Ti": [2.07], "Pb": [2.25], "Zr": [2.35]}, "guest_off_its_site_Å": 0.57, "largest_move_of_a_host_atom_Å": 0.44, "the_cell's_moment_μB": 0, "highest_filled_orbital": {"eV": 2.99, "percent_on_the_guest": 12}, "lowest_empty_orbital": {"eV": 4.47, "percent_on_the_guest": 6}}}}}, "structure": {"host": {"relaxed_in": "r²SCAN", "relaxed_by": "our DFT code", "cell": {"a": 5.734, "c": 14.243}, "sites": [["Pb", "3a", 0, 0, 0], ["Pb", "3a", 0, 0, 0.4975], ["Zr", "3a", 0, 0, 0.7297], ["Ti", "3a", 0, 0, 0.2297], ["O", "9b", 0.1667, 0.8333, 0.2936], ["O", "9b", 0.1768, 0.8232, 0.7988]], "starting_structure": "a calculated one from the Materials Project"}, "defect_in_r²SCAN": {"supercell_vectors_Å": [[5.734, -6.621, -4.748], [-2.867, 8.276, -4.748], [5.734, 6.621, 4.748]], "the_16_nearest_atoms_from_the_guest_by_charge_Å": {"+1": [["Ti", -1.68, 0.83, -0.98], ["Zr", 1.47, -0.9, 1.51], ["Pb", 1.24, -0.77, -1.84], ["O", -1.36, -0.78, -2.14], ["O", -0.12, 1.56, -2.23], ["O", 1.17, -2.48, 0.07], ["O", 2.77, -0.03, 0.08], ["O", -1.4, 2.4, 0.09], ["O", -2.81, -0.06, 0.18], ["Pb", 1.26, 2.5, 0.55], ["O", 1.19, 0.89, 2.47], ["O", -0.27, -1.58, 2.43], ["Pb", -1.41, -2.56, 0.54], ["Pb", -1.34, 0.66, 2.84], ["O", -2.86, 1.56, -2.2], ["O", 2.88, 1.5, -2.25]], "0": [["Ti", -1.6, 0.75, -0.95], ["Zr", 1.44, -0.9, 1.48], ["Pb", 1.19, -0.82, -1.9], ["O", -0.1, 1.53, -2.21], ["O", 1.14, -2.47, 0.03], ["O", 2.74, -0.04, 0.03], ["Pb", 1.17, 2.5, 0.52], ["O", -1.41, -0.81, -2.29], ["O", 1.15, 0.9, 2.43], ["O", -2.84, -0.09, 0.19], ["O", -0.3, -1.58, 2.4], ["O", -1.43, 2.53, 0.07], ["Pb", -1.46, -2.57, 0.51], ["Pb", -1.38, 0.66, 2.83], ["O", 2.86, 1.52, -2.29], ["O", -2.84, 1.62, -2.26]], "-1": [["Ti", -1.48, 0.29, -1.37], ["Pb", 1.11, 1.92, 0.01], ["Zr", 1.53, -1.36, 1.03], ["O", -1.45, 2.08, -0.38], ["O", 0.13, 0.99, -2.4], ["O", 1.37, 0.39, 2.2], ["Pb", -1.28, 0.21, 2.44], ["O", -2.69, -0.6, -0.24], ["O", -0.17, -2.03, 1.94], ["O", 2.81, -0.43, -0.36], ["Pb", 1.04, -1.42, -2.28], ["Pb", -1.28, -2.88, -0.03], ["O", -1.48, -1.21, -2.83], ["O", 1.44, -3.15, -0.19], ["O", 0.01, 2.79, 2.06], ["O", -2.69, 1.16, -2.66]]}}}, "notes": {"on all the methods": ["Charges from +1 to −1 were calculated, in a supercell of 60 atoms whose images lie 10.0 Å apart. There, at one mean-value k-point, away from Γ, VASP relaxed 40 defect structures with PBEsol, and then, with r²SCAN, the best at each charge that the defect held. A relaxation stops, often at its first step in the second functional, once it is predicted to gain under 4 meV more in the first or 8 meV in the second (16 after its first step), and that gain is counted. One that runs out of steps may have up to 50 meV left. The size correction (after Kumagai and Oba) uses a static permittivity of 30 to 177 by axis. Of the structures in PBEsol, 16 began from random distortions on the reported site, at charges of +1 and −1, and two of these came to no usable end. Where PBEsol left other forms near the best there, the lowest few were relaxed in r²SCAN too. Last, one in PBEsol began from the best structure of a nearby charge. That stage found no clearly lower state that is counted. Since the first supercell's size can decide between close structures, one more of them, at a charge of −1, was relaxed in r²SCAN in a larger one too. No clearly lower state came of that. Each of two sites of O had its own search through the charges. The numbers here are for the site O1, on which the defect costs least in r²SCAN, to within 0.05 eV, at a charge of 0.", "The levels on the other site are only for information, and are from r²SCAN's energies in the first supercell, counted from HSE06's valence-band top. On O2 it costs 0.07 eV less in mid-gap, and has (+1/0) at 3.41 eV; (0/−1) at 3.59 eV.", "Only the nearest neighbours are listed, so longer bonds may be left out.", "An element's sites are numbered in the order in which the structure lists them.", "Every value leaves out spin–orbit coupling, which in r²SCAN narrows the host's gap by 0.03 eV (1%).", "The host was relaxed with its symmetry kept. On a coarser k-mesh that both codes took, VASP's gap with the supercell's PAW files differs from our DFT code's in HSE06 by −0.056 eV (−1.4%), and in DD-RSH-CAM by +0.013 eV (+0.3%). The conduction-band bottom is set by our DFT code's gap, so depths below it from VASP's cells would change by as much against VASP's own.", "DD-RSH-CAM's share of exact exchange comes from the electronic permittivity in r²SCAN, and wasn't made self-consistent. Fitted to the screening in the random-phase approximation on r²SCAN's bands, its inverse range is 1.40 Å⁻¹.", "The search can still miss a lower structure. In 91 settled defects of a random sample, twelve further random starting structures at each charge that they held lowered the least energy at some Fermi level by over 0.1 eV in 11, in r²SCAN's first supercell. The median of those falls was 0.4 eV (17% of the gap), and the largest 1.9 eV. Counting unstable charges too, 27 of 424 states fell by over 0.1 eV. This record's values include no such further random structures.", "To scale any error here, 0.1 eV is 2.6% of this crystal's gap in HSE06. The tests and other runs of ours that the methods' notes cite mostly used earlier builds of the programs."], "on r²SCAN": ["Aligned by the mean electrostatic potential, HSE06's valence-band top lies 0.43 eV below r²SCAN's, and its conduction-band bottom 0.46 eV above r²SCAN's, whose gap is 2.99 eV with the supercell's settings. Unless it is said below, a deep level stays put while those edges move, so its depth changes by that edge's shift.", "With r²SCAN, VASP also relaxed the states that are stable or nearly so in a larger supercell, of 130 atoms whose images lie 12.8 Å apart, and corrected them likewise. That changed their energies by +0.04 eV at +1, 0.00 eV at 0 with the electron trapped and +0.08 eV at −1. The results include those changes, while the structures and the relaxation that follows a capture are the first cell's. Any other charge takes the change of the nearest one that was repeated without a trapped carrier. Counting from the valence-band top, the first cell alone gave (+1/0) at 3.27 eV; (0/−1) unsettled at 3.59 eV.", "At the level (+1/0) the electron is localised on a single Ti (one with 1 H and 5 O neighbours). Its energy is taken from the orbital that it fills, in the distorted cell with that orbital empty, since r²SCAN would spread it out, and moves with the conduction-band bottom from r²SCAN to HSE06. The level (0/−1) isn't settled, since if the localised electron comes out too deep, it comes out too near the conduction band. The crossing (+1/−1) doesn't depend on that, and lies 3.45 eV above the valence-band top.", "At a charge of +1, it has 1 Ti at 2.11 Å, 1 Zr at 2.29 Å and 1 Pb at 2.35 Å, where O had 1 Ti at 1.89 Å, 1 Zr at 2.21 Å and 1 Pb at 2.48 Å. At a charge of −1, it has 1 Ti at 2.04 Å, 1 Pb at 2.22 Å and 1 Zr at 2.29 Å, where O had 1 Ti at 1.89 Å and 1 Zr at 2.21 Å, and lies 0.7 Å off the site. At a charge of 0 the defect has the localised electron. 83% of its orbital is on one Ti. The Ti's 5 bonds to O, of 1.85 to 2.12 Å, change by between −0.01 and +0.16 Å, and its bond to H, of 2.11 Å, shortens by 0.11 Å.", "These energies put the crystal 31 meV per atom above its competing phases of other formulas, so it is taken as level with them, which narrows the chemical potentials' range or fixes them.", "At a charge of 0 the defect can capture a hole from the valence-band top, which frees 3.23 eV. The atoms then move, by 3.8 amu^½ Å in mass-weighted distance, and give 0.87 eV to phonons, so the emission peaks at 2.36 eV. Of that relaxation, 0.31 eV is the correction for the cell's size, mostly for the ions' polarisation beyond it. The motion and its forces are only those within the cell. By the forces that set off that motion, the phonons' mean energy is 78 meV. That makes the band 0.61 eV wide at half its height in the cold, and 0.64 eV at 300 K. The two states' parabolas cross 1.6 eV up, which is the classical barrier to capture without light. Any error in HSE06's gap passes into these energies. Stiff modes rule the phonons' mean energy, and far softer ones the atoms' motion, so that Huang–Rhys factor can't be trusted. In our tests of an earlier version of this method in GaN, emission peaks were 0.15 to 0.9 eV too low, or 4 to 26% of its gap.", "By this method an electron also traps itself in the perfect crystal, by 0.39 eV, so no more than the rest of its depth binds it to the defect.", "These numbers aren't settled, and are only for information. Counted from the valence-band top, the runs put the level (0/−1) at 3.67 eV.", "H₂ and O₂ are taken as no richer than at 1000 K and 1 bar, and all else is at 0 K. With the Fermi level less than 0.18 eV above the valence-band top its energy is below zero, so it would form until it had pushed the Fermi level back.", "The charge 0 is stable by only 0.22 eV, which is within this method's error, so it may not be stable at all. In such a compound of Pb and Ti, HSE06's gap may be too wide as well as too narrow, and the levels' depths err with it. The edges' error also passes into the formation energies of charged states, and of those with a shallow or localised carrier.", "The chemical potentials rest on energies at 0 K in r²SCAN, by our DFT code, of the elements, the host and any competing phases, each relaxed within its symmetry and searched for lower magnetic states in small cells. Those phases were picked from lists of known and predicted crystals by earlier calculations and learned potentials' estimates, so one may have been missed. Unmeasured cells that seem to be only the host with a little of the guest weren't counted.", "Between the charges +1 and −1 this H's Bader charge changes by only 0.01 e, so the carriers that make that difference probably lie mostly on the host's atoms."], "on HSE06": ["Our DFT code then relaxed the perfect cell and three of the defect's structures in HSE06, on the same lattice. The perfect cell's atoms moved by up to 0.04 Å, which gained 0.07 eV, and the defect's structures were given the same moves beforehand. The valence-band top and the gap of 3.92 eV are HSE06's by our DFT code for the crystal's own cell, whose atoms were relaxed likewise, but on a k-mesh and with its symmetry kept. That widened the gap by 0.04 eV.", "At each structure's end our DFT code searched for a lower electronic state, with the net spin free. The atoms were held in that search, so it can miss a state that is lower only once they have moved. At a charge of −1 the state that counts is that search's, with opposed moments and no net spin, and lies 0.11 eV below the state with no net spin from which the search began, which is part of its gain on relaxing.", "With r²SCAN, VASP also relaxed the states that are stable or nearly so in a larger supercell, of 130 atoms whose images lie 12.8 Å apart, and corrected them likewise. That changed their energies by +0.04 eV at +1, 0.00 eV at 0 and +0.08 eV at −1. HSE06 wasn't run in that cell, and its energies at those charges are given the same changes. Any other charge takes the change of the nearest one that was repeated without a trapped carrier. Where its own electron is spread and not trapped, that state takes the change of the one without it.", "As the Fermi level rises through the gap, the defect's charge goes from +1 to 0, then −1. (+1/0) lies 3.08 eV above the valence-band top and 0.84 eV below the conduction-band bottom. (0/−1) lies 3.82 eV above the valence-band top and 0.10 eV below the conduction-band bottom.", "Counting from the valence-band top, the study from r²SCAN's energies, in HSE06's gap of 3.88 eV on r²SCAN's structure, has (+1/0) at 3.23 eV; (0/−1) unsettled at 3.67 eV. That study's energy at a charge of 0 isn't plain r²SCAN's, whose self-interaction tends to spread a carrier. The trapped electron's energy is taken from its orbital, as calculated in the same structure without that carrier.", "At a charge of +1, it has 1 Ti at 2.14 Å, 1 Pb at 2.33 Å and 1 Zr at 2.33 Å, where O had 1 Ti at 1.87 Å, 1 Zr at 2.23 Å and 1 Pb at 2.45 Å. At a charge of 0, with one unpaired electron and 81% of the atoms' spin on one Ti, it has 1 Ti at 2.01 Å, 1 Zr at 2.28 Å and 1 Pb at 2.37 Å, where O had 1 Ti at 1.87 Å, 1 Zr at 2.23 Å and 1 Pb at 2.45 Å. At a charge of −1, it has 1 Ti at 2.03 Å, 1 Pb at 2.24 Å and 1 Zr at 2.33 Å, where O had 1 Ti at 1.87 Å and 1 Zr at 2.23 Å, and lies 0.6 Å off the site.", "The defect's own relaxation in HSE06 gained 0.04 eV at +1, 0.06 eV at 0 and 0.21 eV at −1. With self-interaction taken out, the study in r²SCAN traps an electron 0.65 eV from the conduction-band bottom, at a charge of 0. Methods can differ by half an eV or more on such a carrier, even on one structure.", "At a charge of 0 the defect can capture a hole from the valence-band top, which frees 3.08 eV. The atoms then move, by 4.3 amu^½ Å in mass-weighted distance, and give 1.03 eV to phonons, so the emission peaks at 2.05 eV. Of that relaxation, 0.32 eV is the correction for the cell's size, mostly for the ions' polarisation beyond it. The motion and its forces are only those within the cell. By the forces that set off that motion, the phonons' mean energy is 79 meV. That makes the band 0.67 eV wide at half its height in the cold, and 0.70 eV at 300 K. The two states' parabolas cross 1.0 eV up, which is the classical barrier to capture without light. Any error in HSE06's gap passes into these energies. Stiff modes rule the phonons' mean energy, and far softer ones the atoms' motion, so that Huang–Rhys factor can't be trusted. This hybrid's light, as it's calculated here, wasn't checked against measurement.", "The level (0/−1) lies so near the conduction-band bottom that the charge −1 may not be stable. In the study in r²SCAN, the last electron at a charge of −1 is bound hardly more deeply, if at all, than one that traps itself in the perfect crystal, which gains 0.39 eV with its self-interaction avoided. So it may belong or pass to the host, and that charge may not be stable. In such a compound of Pb and Ti, HSE06's gap may be too wide as well as too narrow, and the levels' depths err with it."], "on DD-RSH-CAM": ["Our DFT code then relaxed the perfect cell and three of the defect's structures in DD-RSH-CAM, on the same lattice. The perfect cell's atoms moved by up to 0.06 Å, which gained 0.17 eV, and the defect's structures were given the same moves beforehand. The valence-band top and the gap of 4.42 eV are DD-RSH-CAM's by our DFT code for the crystal's own cell, whose atoms were relaxed likewise, but on a k-mesh and with its symmetry kept. That widened the gap by 0.05 eV. DD-RSH-CAM's share of exact exchange falls from 100% at short range to 16% at long range, which is the inverse of the crystal's electronic permittivity, and is half way between at 0.3 Å. Where a band edge is made of d levels whose shell isn't full, DD-RSH-CAM's gap can be far too wide: by 1 to 3 eV in the monoxides from MnO to NiO (Liu et al., 2020, J. Phys.: Condens. Matter 32, 015502). In our tests it is 0.7 eV too wide in TiO₂, whose shell is empty, and in LiCoO₂, whose cobalt has no moment, it is 6.5 eV where HSE06 gives 4.2.", "At each structure's end our DFT code searched for a lower electronic state, with the net spin free. The atoms were held in that search, so it can miss a state that is lower only once they have moved. At a charge of −1 the state that counts is that search's, with opposed moments and no net spin, and lies 0.34 eV below the state with no net spin from which the search began, which is part of its gain on relaxing.", "With r²SCAN, VASP also relaxed the states that are stable or nearly so in a larger supercell, of 130 atoms whose images lie 12.8 Å apart, and corrected them likewise. That changed their energies by +0.04 eV at +1, 0.00 eV at 0 and +0.08 eV at −1. DD-RSH-CAM wasn't run in that cell, and its energies at those charges are given the same changes. Any other charge takes the change of the nearest one that was repeated without a trapped carrier. Where its own electron is spread and not trapped, that state takes the change of the one without it.", "As the Fermi level rises through the gap, the defect's charge goes from +1 to 0, then −1. (+1/0) lies 3.13 eV above the valence-band top and 1.28 eV below the conduction-band bottom. (0/−1) lies 4.19 eV above the valence-band top and 0.22 eV below the conduction-band bottom.", "Counting from the valence-band top, the study from r²SCAN's energies, in HSE06's gap of 3.9 eV, has (+1/0) at 3.23 eV; (0/−1) unsettled at 3.67 eV. That puts (+1/0) 0.65 eV below HSE06's conduction-band bottom. That study's energy at a charge of 0 isn't plain r²SCAN's, whose self-interaction tends to spread a carrier. The trapped electron's energy is taken from its orbital, as calculated in the same structure without that carrier.", "At a charge of +1, it has 1 Ti at 2.18 Å, 1 Pb at 2.31 Å and 1 Zr at 2.33 Å, where O had 1 Ti at 1.87 Å, 1 Zr at 2.24 Å and 1 Pb at 2.43 Å. At a charge of 0, with one unpaired electron and 84% of the atoms' spin on one Ti, it has 1 Ti at 2.08 Å, 1 Zr at 2.30 Å and 1 Pb at 2.36 Å, where O had 1 Ti at 1.87 Å, 1 Zr at 2.24 Å and 1 Pb at 2.43 Å. At a charge of −1, it has 1 Ti at 2.07 Å, 1 Pb at 2.25 Å and 1 Zr at 2.35 Å, where O had 1 Ti at 1.87 Å and 1 Zr at 2.24 Å, and lies 0.6 Å off the site.", "The defect's own relaxation in DD-RSH-CAM gained 0.10 eV at +1, 0.14 eV at 0 and 0.52 eV at −1. With self-interaction taken out, the study in r²SCAN traps an electron 0.65 eV from the conduction-band bottom, at a charge of 0. Methods can differ by half an eV or more on such a carrier, even on one structure.", "At a charge of 0 the defect can capture a hole from the valence-band top, which frees 3.13 eV. The atoms then move, by 4.5 amu^½ Å in mass-weighted distance, and give 1.20 eV to phonons, so the emission peaks at 1.93 eV. Of that relaxation, 0.33 eV is the correction for the cell's size, mostly for the ions' polarisation beyond it. The motion and its forces are only those within the cell. By the forces that set off that motion, the phonons' mean energy is 86 meV. That makes the band 0.76 eV wide at half its height in the cold, and 0.78 eV at 300 K. The two states' parabolas cross 0.78 eV up, which is the classical barrier to capture without light. Any error in DD-RSH-CAM's gap passes into these energies. Stiff modes rule the phonons' mean energy, and far softer ones the atoms' motion, so that Huang–Rhys factor can't be trusted. This hybrid's light, as it's calculated here, wasn't checked against measurement.", "In the study in r²SCAN, the last electron at a charge of −1 is bound hardly more deeply, if at all, than one that traps itself in the perfect crystal, which gains 0.39 eV with its self-interaction avoided. So it may belong or pass to the host, and that charge may not be stable."]}, "run_times": ["HSE06 single point, with a search for lower states, in our DFT code, 2 runs (60 atoms): 119 to 398 s each on 8 vCPUs (AMD EPYC, Intel Xeon).", "HSE06 relaxation, with a search for lower states, in our DFT code, 4 runs (60 atoms): 254 to 3,609 s each on 8 vCPUs (AMD EPYC, Intel Xeon).", "HSE06 band edges of the host in our DFT code (10 atoms): 26 s on 16 vCPUs (AMD EPYC).", "HSE06 relaxation of the host's own cell in our DFT code (10 atoms): 149 s on 8 vCPUs (Intel Xeon).", "HSE06 band edges of the host in our DFT code (10 atoms): 80 s on 8 vCPUs (Intel Xeon).", "DD-RSH-CAM single point, with a search for lower states, in our DFT code, 2 runs (60 atoms): 186 to 421 s each on 8 vCPUs (AMD EPYC).", "DD-RSH-CAM relaxation, with a search for lower states, in our DFT code, 4 runs (60 atoms): 706 to 2,391 s each on 8 vCPUs (AMD EPYC, Intel Xeon).", "DD-RSH-CAM band edges of the host in our DFT code (10 atoms): 46 s on 16 vCPUs (AMD EPYC).", "DD-RSH-CAM relaxation of the host's own cell in our DFT code (10 atoms): 126 s on 8 vCPUs (AMD EPYC).", "DD-RSH-CAM band edges of the host in our DFT code (10 atoms): 94 s on 8 vCPUs (AMD EPYC).", "HSE06 single point of a reference in our DFT code, 2 runs (2 atoms): 5 to 10 s each on 8 vCPUs (AMD EPYC).", "r²SCAN single point, with a search for lower states, in our DFT code, 4 runs (60 atoms): 45 to 139 s each on 8 vCPUs (AMD EPYC, Intel Xeon).", "r²SCAN single point of a reference in our DFT code, 2 runs (2 atoms): 4 to 9 s each on 8 vCPUs (AMD EPYC)."]}